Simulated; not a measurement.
{"formula": "Ni2TiAl", "space_group": "Fm-3m", "property": "a structure, formation energy and energy above competing phases from up to four learned potentials", "method": {"name": "a look by learned potentials, starting from the crystal as relaxed in r²SCAN", "program": "UPET 0.3.1; MACE 0.3.16; ASE 3.30", "run_in": "the learned potential PET-OMATPES", "as_run": ["Learned potentials relaxed the crystal again, with its symmetry kept, so the structure and all values here come from their relaxations and not from DFT's. They give no moments and no gap. This is PET-OMATPES's structure."], "in_general": "Up to four learned potentials, and not DFT, relax the crystal, its elements and its likeliest competing phases: PET-MAD 1.6 and PET-OMATPES, which learned r²SCAN, and PET-OMat and MACE-MPA-0, which learned PBE. The first that suits it gives the values. None has dispersion or tells magnetic orders apart. For nine in ten dense, nonmagnetic crystals, volume was within 1% of r²SCAN's, and energy above competing phases within 25 meV per atom. ASE relaxes each structure, and our own scripts compare their energies. A gas is taken as a solid, with a fixed correction to r²SCAN's gas in the potentials that learned that functional."}, "notes": ["potential | learned from | space group | volume (Å³ per atom) | formation energy (eV per atom) | height above the lowest mixture (meV per atom)", "Fixed settings of the potentials' relaxations of a crystal and its competing phases, unless a run says otherwise: BFGS moves the atoms and the cell together, in steps of up to 0.15 Å, until the forces are under 0.003 eV/Å or ten energies in a row lie within 0.04 meV per atom. It stops after 300 steps, or fewer in a cell of over 20 atoms, and has then settled only if its energy moved by under 2 meV per atom in the last fifth of those steps."], "structure": {"cell": {"a": 5.847}, "sites": [["Ni", "8c", 0.25, 0.25, 0.25], ["Ti", "4a", 0, 0, 0], ["Al", "4b", 0.5, 0.5, 0.5]], "relaxed_in": "r²SCAN", "starting_structure": "a calculated one from the Materials Project"}, "values": {"volume_in_a_learned_potential_at_its_own_relaxed_structure_in_Å³_per_atom": 12.48, "formation_energy_in_a_learned_potential_at_its_own_relaxed_structures_in_eV_per_atom": -0.634, "energy_above_competing_phases_in_a_learned_potential_at_its_own_relaxed_structures_in_meV_per_atom": -52}, "notes_on_the_results": {"notes": ["Learned potentials relaxed the crystal again, with its symmetry kept, so the structure and all values here come from their relaxations and not from DFT's. They give no moments and no gap. This is PET-OMATPES's structure.", "Relaxed Ni₂TiAl: space group Fm-3m, 4 atoms in the primitive cell, 12.48 Å³ per atom, 6.40 g/cm³", "{\"group\": \"Fm-3m\", \"cell\": {\"a\": 5.845}, \"sites\": [[\"Ni\", \"8c\", 0.25, 0.25, 0.25], [\"Ti\", \"4a\", 0, 0, 0], [\"Al\", \"4b\", 0.5, 0.5, 0.5]]}", "Neighbours: Ni has 4 Ti at 2.53 Å, 4 Al at 2.53 Å and 6 Ni at 2.92 Å. Ti has 8 Ni at 2.53 Å and 6 Al at 2.92 Å. Al has 8 Ni at 2.53 Å and 6 Ti at 2.92 Å.", "PET-OMATPES | r²SCAN | Fm-3m | 12.48 | −0.634 | −52", "PET-OMat | PBE | Fm-3m | 12.74 | −0.627 | −55", "MACE-MPA-0 | PBE | Fm-3m | 12.70 | −0.617 | −51", "Each potential's energies are on its own scale. It relaxed the elements too, and the listed phases that were likeliest to compete: 16 compounds of other formulas. In PET-OMATPES the energy above these competing phases is −52 meV per atom, which is the height above the mixture.", "PET-MAD is left out, since it learned from calculations without spin. Given the above, the following numbers count as no result, and can be far off. PET-MAD, which took no step, gave a volume of 12.49 Å³ per atom, a formation energy of −0.705 eV per atom and a height of −60 meV per atom above the lowest mixture.", "In PET-OMATPES, PET-OMat and PET-MAD, the lowest mixture is 45% Ti₃Ni₄Al₂ (from Alexandria, space group P-3m1), 45% TiNi₃Al₂ (from Alexandria, space group P-3m1) and 10% TiNi₃ (space group P6_3/mmc), by atoms. In MACE-MPA-0, it is 56% TiNi₃Al₂ (from Alexandria, space group P-3m1), 31% Ti₂Ni₂Al (structure by analogy, space group P4_2/mnm) and 12% TiNi₃ (space group P6_3/mmc), by atoms.", "Relaxing the crystal took 2 steps in PET-OMATPES (from PET-OMat's result), 2 steps in PET-OMat and 2 steps in MACE-MPA-0."]}, "run_times": {"this_calculation": ["The learned potentials MACE-MPA-0, PET-MAD, PET-OMat and PET-OMATPES, relaxation in each, 22 runs: from 16 s (1 atom) to 49 s (40 atoms) on 4 vCPUs, summing to 11 min."]}}